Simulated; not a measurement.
{"material": "amorphous Mo₆₄Nb₃₆", "nominal_atomic_percent": {"Mo": 64.0, "Nb": 36.0}, "how_its_cells_were_made": "The learned potential PET-MAD-S 1.6 cooled 6 melts of about 100 atoms (starting temperature 2100 to 2300 K) at 17 to 170 K/ps, with its pressure corrected to DFT's, to 45% of their starting temperature, and then to 300 K in a few ps. VASP, in r²SCAN at one k-point, without spin, then relaxed each glass's atoms and volume at 0 K. So fast a quench leaves more disorder than a real glass has, and the composition may really crystallise or unmix.", "cell": "Number 2 of 5. One cell's values scatter about the glass's.", "atoms_in_the_cell": {"Mo": 64, "Nb": 36}, "structure": {"method": "A learned potential's quench, relaxed in r²SCAN by VASP.", "cubic_cell_side_angstrom": 11.929, "positions_angstrom": {"Mo": [[1.77, 5.94, 7.83], [7.48, 8.74, 4.39], [4.76, 5.12, 3.36], [10.3, 0.83, 8.37], [11.09, 3.07, 4.8], [6.93, 8.66, 6.95], [8.83, 4.97, 7.32], [5.46, 4.55, 0.38], [6.48, 3.57, 5.02], [8.54, 2.96, 9.14], [5.99, 9.1, 0.21], [0.07, 8.23, 4.26], [2.94, 5.02, 0.57], [1.5, 4.05, 5.66], [9.32, 5.69, 1.55], [3.94, 0.93, 8.38], [11.92, 5.29, 0.59], [0.99, 1.55, 9.87], [11.32, 6.44, 8.59], [7.15, 11.28, 0.91], [10.77, 0.67, 5.82], [8.69, 7.36, 9.06], [3.18, 9.58, 6.93], [10.33, 3.22, 2.18], [3.97, 5.03, 9.65], [10.72, 0.5, 3.28], [9.09, 4.66, 4.51], [11.1, 11.44, 10.31], [2.31, 4.55, 3.17], [6.43, 8.53, 9.55], [6.13, 1.89, 0.47], [5.45, 10.43, 5.05], [5.97, 2.64, 10.04], [8.7, 1.43, 1.46], [10.43, 10.13, 6.62], [8.2, 11.29, 6.13], [8.65, 2.37, 6.57], [2.8, 9.28, 4.1], [2.53, 11.49, 10.22], [8.52, 0.8, 10.82], [4.53, 11.71, 0.72], [2.12, 0.42, 0.74], [6.45, 6.14, 7.36], [3.16, 9.53, 1.02], [1.37, 8.89, 9.25], [9.91, 10.79, 1.16], [6.01, 1.11, 3.0], [0.7, 10.54, 2.37], [3.86, 9.37, 10.24], [8.71, 9.66, 11.02], [7.23, 3.72, 2.56], [11.47, 0.8, 0.77], [5.53, 9.66, 2.64], [8.61, 1.89, 4.12], [7.04, 6.12, 4.93], [11.01, 8.19, 1.71], [7.12, 0.93, 8.29], [7.89, 6.95, 11.55], [4.05, 7.23, 2.12], [10.77, 9.13, 8.95], [9.49, 7.07, 3.73], [7.89, 11.32, 3.47], [1.17, 1.67, 6.74], [9.83, 5.06, 10.2]], "Nb": [[6.84, 5.31, 9.75], [5.42, 10.7, 7.74], [3.93, 2.57, 2.11], [2.24, 6.73, 4.87], [3.45, 11.74, 3.2], [0.68, 9.79, 11.77], [2.08, 7.07, 10.91], [6.69, 6.69, 2.16], [11.42, 5.82, 5.98], [10.05, 9.88, 4.0], [1.5, 7.52, 1.88], [3.24, 0.04, 5.93], [10.66, 2.71, 11.08], [9.39, 7.57, 6.47], [11.02, 7.37, 11.12], [4.92, 7.69, 4.88], [8.07, 3.83, 11.88], [8.37, 10.48, 8.69], [1.08, 4.46, 10.24], [4.84, 6.93, 11.31], [5.92, 11.53, 10.37], [0.96, 11.25, 7.93], [6.07, 0.99, 5.69], [2.76, 3.23, 8.2], [11.32, 3.43, 7.94], [0.86, 10.94, 4.98], [1.15, 2.95, 0.85], [1.21, 1.63, 3.62], [11.77, 5.45, 3.25], [3.51, 2.45, 11.08], [0.76, 8.42, 6.74], [8.37, 8.78, 1.72], [4.05, 7.41, 8.24], [4.04, 5.12, 6.28], [3.71, 2.6, 5.11], [5.88, 3.39, 7.58]]}}, "density": {"method": "The volume that VASP's r²SCAN gave after the learned potential's quench.", "known_error": "Against 31 measured amorphous metals it was 3% high on average, and its root-mean-square error in a change was 9%.", "g_per_cm3": 9.28}, "resistivity": {"method": "Calculated by the Kubo–Greenwood formula, in r²SCAN without spin, by our plane-wave PAW DFT code, at 500 eV on a shifted 3×3×3 mesh. The formula's delta function is broadened to a half-width of 0.1 eV at 1/e of its height. The conductivity is averaged over the axes. The structure is VASP's relaxed one, with no thermal motion, so the temperature enters only by the Fermi function. Spin–orbit coupling, localisation beyond the cell, and a real sample's impurities, voids and surfaces are left out.", "known_error": "It narrowly missed our bar on 93 measured amorphous metals with under 40% of Mn, Fe and Co. It was about 10% low on average, and the root-mean-square error of the logarithm was 26% (32% among films), against 53% for one constant. By a split made afterwards, the 71 that are based on transition metals give 21% against 28%, with 83% of clearly different pairs in the right order, where our bar is 85%. All ten that measure over 300 µΩ cm came out at 0.4 to 0.7 of that. Only one of the 93 held nitrogen, and none was a boride or phosphide of an early transition metal.", "at_300_k_microohm_cm": 107.0, "at_other_broadenings_microohm_cm": {"0.05 eV": 115.0, "0.2 eV": 98.4, "0.4 eV": 97.5}, "notes_on_the_results": {"cautions": ["Among the checked alloys that were calculated at 100 to 200 µΩ cm, one constant did as well as this method (22%), so a small difference from another such alloy may not be real."]}}, "density_of_states": {"method": "Our sums over the same levels, in r²SCAN without spin, by our plane-wave PAW DFT code, each broadened by exp(−x²/s²) with s = 0.15 eV, and counting both spins.", "known_error": "It wasn't checked against measurements. A measured Sommerfeld coefficient is larger than the bare one, by the electrons' coupling to vibrations and spins.", "at_the_fermi_level_per_ev_and_atom": 0.85}, "run_times": ["r²SCAN ground state and Kubo–Greenwood sums in our DFT code (100 atoms): 365 s on 16 vCPUs (AMD EPYC)."]}